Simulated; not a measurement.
{"formula": "Ga4AlSb5", "space_group": "R3m", "property": "point defect", "of": {"defect": "Si on Ga's site", "site": ["Ga", "3a", 0, 0, 0.6002]}, "method": {"name": "DD-RSH-CAM supercell at one k-point, with the atoms held where r²SCAN+rVV10 left them after a search in PBEsol, and corrected for its size", "program": "VASP 6.6.1, with our DFT code for the band gap and the permittivities, and pydefect 0.10.1 for the correction", "known_error": "Seventeen donors' levels were 0.19 eV from measured ones on average, but the six deeper than 0.1 eV were 0.4 off and the worst 1.7."}, "notes": ["Charges from +1 to −1 were calculated, in a supercell of 70 atoms whose images lie 11.4 Å apart. There, at one mean-value k-point, away from Γ, VASP relaxed 13 defect structures with PBEsol, and then, with r²SCAN+rVV10, the best at each charge that the defect held. A relaxation stops, often at its first step in the second functional, once it is predicted to gain under 4 meV more in the first or 8 meV in the second, and that gain is counted. One that runs out of steps may have up to 50 meV left. The size correction (after Kumagai and Oba) uses a static permittivity of 15.0 to 15.2 by axis. Of three sites it is on the one that is lowest at a charge of +1, by 0.00 and 0.02 eV in PBEsol. Its other charges were started only there, and on another site its levels may differ. Of the four sites that Ga has, only three were calculated.", "Only the nearest neighbours are listed, so longer bonds may be left out.", "A shallow level's depth isn't the hybrid's own, since the model takes its mass and permittivity from the study in r²SCAN.", "The remaining notes are on the crystal's structure and ground state.", "Without spin–orbit coupling, a narrow gap in r²SCAN+rVV10 of a compound of Sb, Te, Hg or Tl can be too wide as well as too narrow.", "With spin–orbit coupling a gap in r²SCAN+rVV10 is usually too narrow, so it needn't be nearer the real one than the gap without."], "structure": {"cell": {"a": 4.325, "c": 52.961}, "sites": [["Ga", "3a", 0, 0, 0], ["Ga", "3a", 0, 0, 0.2004], ["Ga", "3a", 0, 0, 0.3998], ["Ga", "3a", 0, 0, 0.6002], ["Al", "3a", 0, 0, 0.8], ["Sb", "3a", 0, 0, 0.0499], ["Sb", "3a", 0, 0, 0.2503], ["Sb", "3a", 0, 0, 0.4498], ["Sb", "3a", 0, 0, 0.6501], ["Sb", "3a", 0, 0, 0.8504]], "relaxed_in": "r²SCAN+rVV10", "starting_structure": "a guess, made by putting other elements into another crystal's structure, and relaxing or resizing it with learned potentials"}, "values": {"host_band_gap_eV": 1.07, "stable_charges": [1, 0], "transition_levels": [{"charges": "+1/0", "above_valence_band_eV": 1.07, "below_conduction_band_eV": 0.0, "kind": "shallow donor"}]}, "ground_state": {"method": "r²SCAN+rVV10", "program": "our DFT code", "energy_above_hull_meV_per_atom": 1, "magnetic_order": "none"}, "notes_on_the_results": {"notes": ["VASP then ran DD-RSH-CAM on three of the defect's structures and on the perfect cell, with the atoms held. Those are the states that were stable in r²SCAN or might become so, and the hybrid hasn't tested any other charge. The valence-band top is the perfect cell's highest level, moved by r²SCAN's step from its k-point to the true top, and the gap of 1.1 eV is DD-RSH-CAM's by our DFT code. These values leave out spin–orbit coupling, which narrows the ground state's gap by 0.21 eV. DD-RSH-CAM's share of exact exchange falls from 100% at short range to 7% at long range, which is the inverse of the crystal's electronic permittivity, and is half way between at 0.4 Å.", "As the Fermi level rises through the gap, the defect's charge goes from +1 to 0. (+1/0) is shallow: no deeper state of its electron was found, and a hydrogen-like model with a calculated band mass of 0.078 free-electron masses binds it by under 0.01 eV. No negative state was found to be stable in the gap (though the crossing (+1/−1) lies only 0.34 eV inside the conduction band).", "Counting from the valence-band top, the study from r²SCAN+rVV10's energies, in HSE06's gap of 1.0 eV, has (+1/0) shallow, under 0.01 eV from the conduction-band bottom by a hydrogen-like model.", "At a charge of +1, it has 4 Sb at 2.61 to 2.64 Å, where Ga had 4 Sb at 2.65 Å.", "In DD-RSH-CAM some of the charge is in a band at a charge of 0, so that state is left out.", "At a charge of −1 the extra electrons spread widely from each of the search's usual starting structures that settled in PBEsol, whose conduction band lies too low. So four distorted starting structures were relaxed again at a k-point where that band lies 0.47 eV higher. The lowest structure that kept those electrons localised was relaxed in r²SCAN+rVV10 at the usual k-point, and kept them there too.", "These further numbers aren't settled. A state at a charge of 0 isn't counted, since some of the charge is in a band. If it is counted, then by DD-RSH-CAM's own states, at +1, 0 and −1, (+1/0) lies 0.08 eV inside the conduction band. The energy of so spread an electron depends on the cell. At its one k-point, the perfect crystal's lowest empty level lies 0.40 eV above the conduction-band bottom, and the electron gains up to 0.11 eV by exchange with itself."]}, "run_times": {"this_property": ["Our DFT code, r²SCAN DFPT permittivity and Born charges with their ground state (10 atoms, 169 k-points, further k-points of its own for the field's response): 2.5 min on 16 vCPUs (AMD EPYC).", "Our DFT code, RPA@r²SCAN dielectric matrix at one q-point with its ground state (10 atoms, 4 k-points, 1,193 empty bands, 150 eV screening cutoff): 26 s on 16 vCPUs (AMD EPYC).", "Our DFT code, DD-RSH-CAM single point (10 atoms, 64 k-points): 78 s on 16 vCPUs (AMD EPYC).", "Our DFT code, DD-RSH-CAM's screened stand-in single point with band energies (10 atoms, 64 k-points, bands at 2 k-points): 2.0 min on 16 vCPUs (AMD EPYC).", "Our DFT code, r²SCAN single point, 2 runs (10 atoms): 9 s (49 k-points) and 15 s (169 k-points) on 4 vCPUs (AMD EPYC).", "Our DFT code, r²SCAN single point with band energies, 3 runs (10 atoms, 100 k-points): from 14 s (bands at 7 k-points) to 27 s (bands at 55 k-points) on 4 vCPUs (AMD EPYC), summing to 57 s.", "Our DFT code, HSE06 single point with band energies (10 atoms, 64 k-points, bands at 2 k-points): 2.0 min on 16 vCPUs (AMD EPYC).", "Our DFT code, r²SCAN DFPT Γ-point phonons, permittivity and Born charges with their ground state (10 atoms, 169 k-points, further k-points of its own for the field's response): 4.4 min on 16 vCPUs (AMD EPYC).", "pydefect, finite-size charge corrections, 15 runs: 2 to 3 s each on 4 vCPUs (AMD EPYC), summing to 32 s.", "Its runs, timed or not, include those on the perfect crystal, and the semilocal search for the defect's structures."]}}